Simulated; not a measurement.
{"formula": "TiPtGa", "space_group": "P6_3/mmc", "property": "vacancy", "of": {"defect": "Pt vacancy", "charge": 0}, "method": {"name": "r²SCAN supercell, relaxed in a fixed cell", "program": "dft", "known_error": "In 25 pure metals the vacancy's energy was 0.3 eV from the measured one on average and up to 1.1 eV off; no alloy or metallic compound was checked, and of magnetic compounds only two oxides, whose O vacancies were 0.3 and 0.9 eV too high."}, "notes": ["It is in an antiferromagnetic supercell of 84 atoms that repeats every 11.5 Å.", "In the compound the chemical potential of Pt is at most its element's, and wherever it is lower, the vacancy costs less by as much.", "The values leave out spin–orbit coupling.", "The remaining notes are on the crystal's structure and ground state.", "A real form can lie above another if it is made at high pressure or temperature. DFT can also misrank two forms, as r²SCAN puts rutile above anatase, and hcp Co above bcc."], "caution": "The crystal's structure or ground state is in some doubt; see the notes after the results.", "values": {"formation_energy_with_its_atom_put_in_its_element_eV": 2.52, "the_same_with_no_atom_moved_eV": 2.9, "element_as": "fcc Pt (space group Fm-3m)", "change_of_net_moment_muB": 0.1}, "structure": {"cell": {"a": 4.365, "c": 5.558}, "sites": [["Ti", "2a", 0, 0, 0], ["Pt", "2c", "1/3", "2/3", 0.25], ["Ga", "2d", "1/3", "2/3", 0.75]], "relaxed_in": "r²SCAN", "starting_structure": "a calculated one from the Materials Project"}, "ground_state": {"method": "r²SCAN", "program": "dft", "energy_above_hull_meV_per_atom": 17, "magnetic_order": "antiferromagnetic"}, "notes_on_the_results": {"notes": ["A magnetic order or a slight distortion makes its Pt atoms unlike, and this is the cheapest that was calculated.", "Relaxing moves the nearest atoms: 5 Ga by between 0.20 Å inwards and 0.14 Å outwards; 6 Ti by 0.03 Å outwards.", "A learned potential (PET-OMat) gave DFT its first guess, and found no other low minimum by pushing the atoms around this vacancy. The calculation didn't finish for another Pt, which might be lower.", "The remaining notes are on the crystal's structure and ground state.", "The crystal lies 17 meV per atom above another structure of this formula, one built by analogy with a form of HfPtGa, in space group P-62c.", "DFT often gives a metal weak moments that the real one lacks, so this one's may not be real.", "In its magnetic order, a distortion shifts atoms by up to 0.02 Å, which is averaged out in the structure that is given."]}, "run_times": {"this_property": ["The learned potential PET-OMat, relaxations of a supercell with a vacancy (83 atoms, 2 defect positions): 51 s on 16 vCPUs (AMD EPYC).", "r²SCAN relaxation in a fixed cell, 2 runs (18 k-points, spin-polarised): 8.0 min (83 atoms, 4 steps) and 15 min (84 atoms, 6 steps) on 16 vCPUs (Intel Xeon).", "r²SCAN relaxation in a fixed cell, with its SCF unconverged (83 atoms, 18 k-points, spin-polarised, 2 steps): 3.1 h on 16 vCPUs (Intel Xeon).", "r²SCAN relaxation in a fixed cell, out of memory (83 atoms, 18 k-points, spin-polarised): 5 s on 32 vCPUs (AMD EPYC).", "r²SCAN relaxation in a fixed cell, unfinished (83 atoms, 18 k-points, spin-polarised): 5.0 h on 16 vCPUs (Intel Xeon).", "r²SCAN single point, 3 runs (spin-polarised): from 36 s (12 atoms, 126 k-points) to 6.9 min (83 atoms, 18 k-points) on 16 vCPUs (Intel Xeon), summing to 10 min.", "r²SCAN single point (83 atoms, 120 k-points, spin-polarised): 22 min on 32 vCPUs (Intel Xeon).", "Together these used 150 vCPU-hours.", "Its runs, timed or not, include those on the perfect crystal, but not any shared ones behind its element's energy."]}}